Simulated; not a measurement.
{"material": "amorphous Al₀.₉In₀.₁O₁.₅ on GaN", "family": "amorphous insulators on GaN and silicon carbide", "design": {"channel": "GaN", "host": "Al", "guest": "In", "share": 0.1, "nitrogen": 0}, "what": "one periodic stack of amorphous Al₀.₉In₀.₁O₁.₅ and GaN(0001), with two interfaces", "formula": "Al45Ga120In5H18N120O84", "method": "Quenched from the melt with the learned potential PET-MAD, and partly relaxed in r²SCAN with the channel's inner planes held. The barriers use this stack's line-up, HSE06 edges for the channel, and dielectric-dependent PBE0 edges for the vibrating glass. The channel is two mirrored halves, whose backs are capped with hydrogen and face each other across a gap.", "check_against_measurements": {"summary": "Barriers for holes were compared with 18 photoemission values from three groups, mostly of simple oxides on GaN. A change of insulator within one group's values was 0.63 eV off, against 1.03 eV for predicting no change, but among the metal oxides alone it was hardly better than predicting no change. Barriers for electrons failed the same check (1.6 eV off, no better than no change), and oxynitrides, the interface's own dipole and the other properties are unchecked.", "properties": {"barrier for holes": {"bar": "missed, with an error in a change of 0.63 eV, where 0.5 was allowed and predicting no change gives 1.03", "least_change_taken_as_resolved": "0.65 eV"}}, "failed": {"barrier for electrons": "an error in a change of 1.63 eV, against a bar of 0.50 and 1.60 for predicting no change"}}, "known_limit": "Against 12 measured cases on GaN and SiC, ten of this method's conduction edges were within about 0.8 eV, as often high as low. MgO's was about 3 eV too low, and that of an oxide of Al and Ti 1.5 eV too high. So a change in the barrier for electrons between insulators was no better than predicting none.", "caveats": ["By our own rule, a cell is partly crystallised if its cations' strongest Bragg peak is over half a perfect crystal's. Glassy ones have 0.15 to 0.4 of it, and some lie between.", "The hybrid's gaps of these glasses can miss those of real films by about 2 eV either way. Silica's is 9.9 eV against a measured 8.9 (Afanas'ev and Stesmans, 2000), and MgO's barriers on GaN are 2.3 eV for holes and 0.1 for electrons, against a measured 1.2 and 2.8 (Supardan and colleagues, 2019)."], "against_photoemission": "This very pair wasn't compared. In the check's Al₂O₃ on GaN, the insulator's conduction edge over the channel's valence edge is 0.13 eV above the median of 3 series of measurements (whose values span 0.8 eV), and the barrier for holes is within 0.1 eV of the median of 2 series of measurements (whose values span 0.8 eV). This design may miss by another amount.", "quench_ps": 13.8, "partly_crystallised": false, "strongest_bragg_peak_of_the_cations": 0.192, "barriers_ev": {"electrons": 1.441, "holes": 1.457}, "r2scan_gap_at_one_k_point_ev": 1.972, "largest_force_left_ev_angstrom": 0.081, "structure_from_learned_potential": {"lattice_angstrom": [[9.567, 5.524, 0.0], [-9.567, 5.524, 0.0], [0.0, 0.0, 45.617]], "sites_fractional": [["Ga", 0.0067, 0.5057, 0.6142], ["Ga", 0.1705, 0.8423, 0.6173], ["Ga", 0.003, 0.002, 0.6156], ["Ga", 0.1711, 0.3352, 0.6141], ["Ga", 0.3378, 0.6696, 0.6127], ["Ga", 0.3381, 0.1724, 0.6157], ["Ga", 0.5127, 0.501, 0.6182], ["Ga", 0.6614, 0.8354, 0.6159], ["Ga", 0.499, 0.0025, 0.6149], ["Ga", 0.6783, 0.3446, 0.6153], ["Ga", 0.8379, 0.6777, 0.6126], ["Ga", 0.8362, 0.1708, 0.6125], ["N", 0.1706, 0.6743, 0.6017], ["N", 0.3344, 0.0054, 0.6011], ["N", 0.1686, 0.1678, 0.6015], ["N", 0.3428, 0.5015, 0.6018], ["N", 0.5006, 0.8376, 0.5998], ["N", 0.5071, 0.3355, 0.6013], ["N", 0.6661, 0.6717, 0.6014], ["N", 0.834, 0.0003, 0.6021], ["N", 0.6675, 0.1712, 0.6015], ["N", 0.8421, 0.5102, 0.6002], ["N", 0.0061, 0.8407, 0.6003], ["N", 0.0048, 0.3377, 0.6], ["Ga", 0.1669, 0.6684, 0.5584], ["Ga", 0.333, 0.0005, 0.5585], ["Ga", 0.167, 0.1663, 0.5583], ["Ga", 0.3355, 0.4999, 0.5586], ["Ga", 0.5006, 0.8342, 0.5576], ["Ga", 0.5008, 0.3337, 0.5585], ["Ga", 0.6653, 0.6668, 0.5584], ["Ga", 0.8333, 0.999, 0.5585], ["Ga", 0.6658, 0.1672, 0.5582], ["Ga", 0.8344, 0.501, 0.5577], ["Ga", 0.0016, 0.8346, 0.5579], ["Ga", 0.001, 0.3342, 0.5575], ["N", 0.0, 0.5, 0.5441], ["N", 0.1667, 0.8333, 0.5441], ["N", 0.0, 0.0, 0.5441], ["N", 0.1667, 0.3333, 0.5441], ["N", 0.3333, 0.6667, 0.5441], ["N", 0.3333, 0.1667, 0.5441], ["N", 0.5, 0.5, 0.5441], ["N", 0.6667, 0.8333, 0.5441], ["N", 0.5, 0.0, 0.5441], ["N", 0.6667, 0.3333, 0.5441], ["N", 0.8333, 0.6667, 0.5441], ["N", 0.8333, 0.1667, 0.5441], ["Ga", 0.0, 0.5, 0.5012], ["Ga", 0.1667, 0.8333, 0.5012], ["Ga", 0.0, 0.0, 0.5012], ["Ga", 0.1667, 0.3333, 0.5012], ["Ga", 0.3333, 0.6667, 0.5012], ["Ga", 0.3333, 0.1667, 0.5012], ["Ga", 0.5, 0.5, 0.5012], ["Ga", 0.6667, 0.8333, 0.5012], ["Ga", 0.5, 0.0, 0.5012], ["Ga", 0.6667, 0.3333, 0.5012], ["Ga", 0.8333, 0.6667, 0.5012], ["Ga", 0.8333, 0.1667, 0.5012], ["N", 0.1667, 0.6667, 0.4872], ["N", 0.3333, 1.0, 0.4872], ["N", 0.1667, 0.1667, 0.4872], ["N", 0.3333, 0.5, 0.4872], ["N", 0.5, 0.8333, 0.4872], ["N", 0.5, 0.3333, 0.4872], ["N", 0.6667, 0.6667, 0.4872], ["N", 0.8333, 1.0, 0.4872], ["N", 0.6667, 0.1667, 0.4872], ["N", 0.8333, 0.5, 0.4872], ["N", 0.0, 0.8333, 0.4872], ["N", 1.0, 0.3333, 0.4872], ["Ga", 0.1667, 0.6667, 0.4443], ["Ga", 0.3333, 1.0, 0.4443], ["Ga", 0.1667, 0.1667, 0.4443], ["Ga", 0.3333, 0.5, 0.4443], ["Ga", 0.5, 0.8333, 0.4443], ["Ga", 0.5, 0.3333, 0.4443], ["Ga", 0.6667, 0.6667, 0.4443], ["Ga", 0.8333, 1.0, 0.4443], ["Ga", 0.6667, 0.1667, 0.4443], ["Ga", 0.8333, 0.5, 0.4443], ["Ga", 0.0, 0.8333, 0.4443], ["Ga", 1.0, 0.3333, 0.4443], ["N", 0.0, 0.5, 0.4302], ["N", 0.1667, 0.8333, 0.4302], ["N", 0.0, 0.0, 0.4302], ["N", 0.1667, 0.3333, 0.4302], ["N", 0.3333, 0.6667, 0.4302], ["N", 0.3333, 0.1667, 0.4302], ["N", 0.5, 0.5, 0.4302], ["N", 0.6667, 0.8333, 0.4302], ["N", 0.5, 0.0, 0.4302], ["N", 0.6667, 0.3333, 0.4302], ["N", 0.8333, 0.6667, 0.4302], ["N", 0.8333, 0.1667, 0.4302], ["Ga", 0.0, 0.5, 0.3873], ["Ga", 0.1667, 0.8333, 0.3873], ["Ga", 0.0, 0.0, 0.3873], ["Ga", 0.1667, 0.3333, 0.3873], ["Ga", 0.3333, 0.6667, 0.3873], ["Ga", 0.3333, 0.1667, 0.3873], ["Ga", 0.5, 0.5, 0.3873], ["Ga", 0.6667, 0.8333, 0.3873], ["Ga", 0.5, 0.0, 0.3873], ["Ga", 0.6667, 0.3333, 0.3873], ["Ga", 0.8333, 0.6667, 0.3873], ["Ga", 0.8333, 0.1667, 0.3873], ["N", 0.1667, 0.6667, 0.3733], ["N", 0.3333, 1.0, 0.3733], ["N", 0.1667, 0.1667, 0.3733], ["N", 0.3333, 0.5, 0.3733], ["N", 0.5, 0.8333, 0.3733], ["N", 0.5, 0.3333, 0.3733], ["N", 0.6667, 0.6667, 0.3733], ["N", 0.8333, 1.0, 0.3733], ["N", 0.6667, 0.1667, 0.3733], ["N", 0.8333, 0.5, 0.3733], ["N", 0.0, 0.8333, 0.3733], ["N", 1.0, 0.3333, 0.3733], ["H", 0.3333, 1.0, 0.3509], ["H", 0.1667, 0.1667, 0.3509], ["H", 0.3333, 0.5, 0.3509], ["H", 0.5, 0.8333, 0.3509], ["H", 0.6667, 0.6667, 0.3509], ["H", 0.6667, 0.1667, 0.3509], ["H", 0.8333, 0.5, 0.3509], ["H", 0.0, 0.8333, 0.3509], ["H", 1.0, 0.3333, 0.3509], ["Ga", 0.0034, 0.5023, 0.9963], ["Ga", 0.1719, 0.8355, 0.0026], ["Ga", 0.0015, 0.0087, 0.9997], ["Ga", 0.167, 0.3366, 0.998], ["Ga", 0.3351, 0.668, 0.0024], ["Ga", 0.3331, 0.1683, 0.0016], ["Ga", 0.4924, 0.4997, 0.0001], ["Ga", 0.6699, 0.8358, 0.9994], ["Ga", 0.4999, 0.9998, 0.0031], ["Ga", 0.6656, 0.3351, 0.001], ["Ga", 0.8281, 0.6652, 0.9973], ["Ga", 0.8295, 0.168, 0.9993], ["N", 0.1654, 0.6652, 0.0148], ["N", 0.3339, 0.0029, 0.0156], ["N", 0.1681, 0.1712, 0.0145], ["N", 0.3307, 0.5008, 0.0155], ["N", 0.5037, 0.8349, 0.0151], ["N", 0.5004, 0.3359, 0.0141], ["N", 0.6644, 0.6637, 0.013], ["N", 0.8358, 0.0063, 0.0147], ["N", 0.6657, 0.1696, 0.0145], ["N", 0.8348, 0.5021, 0.0126], ["N", 0.9981, 0.8348, 0.0113], ["N", 0.9967, 0.3348, 0.0122], ["Ga", 0.1658, 0.665, 0.0571], ["Ga", 0.3334, 0.0007, 0.0579], ["Ga", 0.1665, 0.1679, 0.0569], ["Ga", 0.3328, 0.4994, 0.0573], ["Ga", 0.501, 0.833, 0.0575], ["Ga", 0.5003, 0.3341, 0.057], ["Ga", 0.6666, 0.6661, 0.0562], ["Ga", 0.8337, 0.0012, 0.0568], ["Ga", 0.6676, 0.1675, 0.0573], ["Ga", 0.8347, 0.5009, 0.0559], ["Ga", 0.9988, 0.8334, 0.056], ["Ga", 0.9999, 0.334, 0.0556], ["N", 0.0, 0.5, 0.071], ["N", 0.1667, 0.8333, 0.071], ["N", 0.0, 0.0, 0.071], ["N", 0.1667, 0.3333, 0.071], ["N", 0.3333, 0.6667, 0.071], ["N", 0.3333, 0.1667, 0.071], ["N", 0.5, 0.5, 0.071], ["N", 0.6667, 0.8333, 0.071], ["N", 0.5, 0.0, 0.071], ["N", 0.6667, 0.3333, 0.071], ["N", 0.8333, 0.6667, 0.071], ["N", 0.8333, 0.1667, 0.071], ["Ga", 0.0, 0.5, 0.1139], ["Ga", 0.1667, 0.8333, 0.1139], ["Ga", 0.0, 0.0, 0.1139], ["Ga", 0.1667, 0.3333, 0.1139], ["Ga", 0.3333, 0.6667, 0.1139], ["Ga", 0.3333, 0.1667, 0.1139], ["Ga", 0.5, 0.5, 0.1139], ["Ga", 0.6667, 0.8333, 0.1139], ["Ga", 0.5, 0.0, 0.1139], ["Ga", 0.6667, 0.3333, 0.1139], ["Ga", 0.8333, 0.6667, 0.1139], ["Ga", 0.8333, 0.1667, 0.1139], ["N", 0.1667, 0.6667, 0.1279], ["N", 0.3333, 1.0, 0.1279], ["N", 0.1667, 0.1667, 0.1279], ["N", 0.3333, 0.5, 0.1279], ["N", 0.5, 0.8333, 0.1279], ["N", 0.5, 0.3333, 0.1279], ["N", 0.6667, 0.6667, 0.1279], ["N", 0.8333, 1.0, 0.1279], ["N", 0.6667, 0.1667, 0.1279], ["N", 0.8333, 0.5, 0.1279], ["N", 0.0, 0.8333, 0.1279], ["N", 1.0, 0.3333, 0.1279], ["Ga", 0.1667, 0.6667, 0.1708], ["Ga", 0.3333, 1.0, 0.1708], ["Ga", 0.1667, 0.1667, 0.1708], ["Ga", 0.3333, 0.5, 0.1708], ["Ga", 0.5, 0.8333, 0.1708], ["Ga", 0.5, 0.3333, 0.1708], ["Ga", 0.6667, 0.6667, 0.1708], ["Ga", 0.8333, 1.0, 0.1708], ["Ga", 0.6667, 0.1667, 0.1708], ["Ga", 0.8333, 0.5, 0.1708], ["Ga", 0.0, 0.8333, 0.1708], ["Ga", 1.0, 0.3333, 0.1708], ["N", 0.0, 0.5, 0.1848], ["N", 0.1667, 0.8333, 0.1848], ["N", 0.0, 0.0, 0.1848], ["N", 0.1667, 0.3333, 0.1848], ["N", 0.3333, 0.6667, 0.1848], ["N", 0.3333, 0.1667, 0.1848], ["N", 0.5, 0.5, 0.1848], ["N", 0.6667, 0.8333, 0.1848], ["N", 0.5, 0.0, 0.1848], ["N", 0.6667, 0.3333, 0.1848], ["N", 0.8333, 0.6667, 0.1848], ["N", 0.8333, 0.1667, 0.1848], ["Ga", 0.0, 0.5, 0.2277], ["Ga", 0.1667, 0.8333, 0.2277], ["Ga", 0.0, 0.0, 0.2277], ["Ga", 0.1667, 0.3333, 0.2277], ["Ga", 0.3333, 0.6667, 0.2277], ["Ga", 0.3333, 0.1667, 0.2277], ["Ga", 0.5, 0.5, 0.2277], ["Ga", 0.6667, 0.8333, 0.2277], ["Ga", 0.5, 0.0, 0.2277], ["Ga", 0.6667, 0.3333, 0.2277], ["Ga", 0.8333, 0.6667, 0.2277], ["Ga", 0.8333, 0.1667, 0.2277], ["N", 0.1667, 0.6667, 0.2418], ["N", 0.3333, 1.0, 0.2418], ["N", 0.1667, 0.1667, 0.2418], ["N", 0.3333, 0.5, 0.2418], ["N", 0.5, 0.8333, 0.2418], ["N", 0.5, 0.3333, 0.2418], ["N", 0.6667, 0.6667, 0.2418], ["N", 0.8333, 1.0, 0.2418], ["N", 0.6667, 0.1667, 0.2418], ["N", 0.8333, 0.5, 0.2418], ["N", 0.0, 0.8333, 0.2418], ["N", 1.0, 0.3333, 0.2418], ["H", 0.3333, 1.0, 0.2641], ["H", 0.1667, 0.1667, 0.2641], ["H", 0.3333, 0.5, 0.2641], ["H", 0.5, 0.8333, 0.2641], ["H", 0.6667, 0.6667, 0.2641], ["H", 0.6667, 0.1667, 0.2641], ["H", 0.8333, 0.5, 0.2641], ["H", 0.0, 0.8333, 0.2641], ["H", 1.0, 0.3333, 0.2641], ["O", 0.5702, 0.1352, 0.9096], ["Al", 0.3848, 0.5122, 0.7226], ["O", 0.4864, 0.936, 0.8512], ["O", 0.0047, 0.1711, 0.7066], ["O", 0.7046, 0.043, 0.7987], ["O", 0.3296, 0.175, 0.961], ["Al", 0.7056, 0.0441, 0.759], ["Al", 0.3616, 0.7921, 0.8335], ["Al", 0.2928, 0.6976, 0.7188], ["O", 0.0286, 0.4803, 0.6554], ["Al", 0.2851, 0.5782, 0.7817], ["Al", 0.0282, 0.5212, 0.9099], ["Al", 0.1069, 0.7954, 0.7927], ["O", 0.8444, 0.7058, 0.6525], ["O", 0.6853, 0.188, 0.8563], ["Al", 0.8187, 0.887, 0.8819], ["Al", 0.4402, 0.3342, 0.94], ["Al", 0.3196, 0.2386, 0.876], ["O", 0.1082, 0.942, 0.8077], ["Al", 0.9312, 0.7268, 0.7312], ["Al", 0.2437, 0.0267, 0.8378], ["Al", 0.4615, 0.8175, 0.6731], ["Al", 0.6177, 0.7904, 0.7354], ["O", 0.8378, 0.1837, 0.6531], ["O", 0.2093, 0.5193, 0.7059], ["In", 0.8246, 0.0142, 0.6755], ["Al", 0.5206, 0.0754, 0.874], ["O", 0.1817, 0.3461, 0.6547], ["O", 0.6509, 0.3164, 0.9587], ["O", 0.8543, 0.3427, 0.8155], ["O", 0.7227, 0.8534, 0.9621], ["O", 0.0212, 0.1324, 0.8078], ["O", 0.1464, 0.506, 0.8085], ["O", 0.924, 0.8036, 0.8748], ["In", 0.8209, 0.9401, 0.8063], ["O", 0.1606, 0.8749, 0.657], ["O", 0.5699, 0.6066, 0.7357], ["Al", 0.3365, 0.6711, 0.8951], ["O", 0.2294, 0.0308, 0.7039], ["Al", 0.0345, 0.149, 0.8468], ["O", 0.3751, 0.8296, 0.9097], ["O", 0.2628, 0.6962, 0.756], ["O", 0.5917, 0.452, 0.9166], ["O", 0.6476, 0.1607, 0.7476], ["Al", 0.1732, 0.1043, 0.9376], ["Al", 0.2059, 0.9862, 0.7409], ["O", 0.8381, 0.4301, 0.9098], ["Al", 0.0937, 0.8457, 0.8884], ["Al", 0.5379, 0.5439, 0.8905], ["O", 0.7379, 0.9462, 0.7152], ["In", 0.5132, 0.3411, 0.825], ["O", 0.4929, 0.996, 0.9624], ["Al", 0.9942, 0.8304, 0.6755], ["O", 0.4441, 0.4102, 0.8633], ["O", 0.8426, 0.9962, 0.9094], ["Al", 0.0295, 0.7061, 0.9466], ["O", 0.1917, 0.5361, 0.9148], ["O", 0.5657, 0.1979, 0.8041], ["O", 0.3382, 0.847, 0.6981], ["O", 0.0541, 0.6945, 0.9095], ["O", 0.4305, 0.5894, 0.9096], ["Al", 0.791, 0.6811, 0.8521], ["Al", 0.5106, 0.1656, 0.7679], ["O", 0.7855, 0.88, 0.7618], ["O", 0.117, 0.3194, 0.8576], ["O", 0.4489, 0.4739, 0.9605], ["O", 0.3336, 0.6587, 0.6536], ["O", 0.9671, 0.6205, 0.7992], ["Al", 0.1465, 0.4806, 0.848], ["O", 0.5721, 0.4799, 0.6558], ["O", 0.6699, 0.7034, 0.8743], ["O", 0.5379, 0.3075, 0.7469], ["Al", 0.7598, 0.5466, 0.6741], ["Al", 0.9254, 0.013, 0.7358], ["O", 0.2023, 0.8764, 0.8586], ["In", 0.8187, 0.393, 0.8628], ["O", 0.9939, 0.4288, 0.7559], ["Al", 0.9524, 0.2938, 0.7318], ["O", 0.4569, 0.9644, 0.6539], ["Al", 0.8396, 0.0105, 0.9461], ["O", 0.017, 0.0607, 0.9596], ["Al", 0.7023, 0.1763, 0.8184], ["Al", 0.3473, 0.0046, 0.6797], ["O", 0.344, 0.1876, 0.6565], ["Al", 0.3553, 0.8376, 0.9466], ["Al", 0.6478, 0.2723, 0.7181], ["O", 0.7336, 0.5059, 0.8442], ["O", 0.8438, 0.6403, 0.9553], ["Al", 0.9816, 0.4625, 0.7921], ["O", 0.8302, 0.3066, 0.7063], ["O", 0.9941, 0.9946, 0.6577], ["O", 0.1946, 0.8264, 0.962], ["O", 0.2758, 0.8403, 0.8051], ["O", 0.2982, 0.2528, 0.9137], ["O", 0.3013, 0.6429, 0.8572], ["O", 0.6593, 0.439, 0.7043], ["Al", 0.3077, 0.5187, 0.9423], ["O", 0.6329, 0.8567, 0.6559], ["O", 0.8879, 0.1425, 0.7532], ["Al", 0.6335, 0.1454, 0.9438], ["O", 0.0266, 0.5032, 0.8695], ["O", 0.3674, 0.3673, 0.7016], ["O", 0.1757, 0.3678, 0.9594], ["O", 0.5434, 0.8838, 0.7545], ["O", 0.4151, 0.729, 0.8014], ["O", 0.4113, 0.1517, 0.8604], ["Al", 0.6192, 0.4906, 0.7506], ["Al", 0.7953, 0.6053, 0.7953], ["O", 0.5092, 0.1788, 0.6924], ["O", 0.4608, 0.7111, 0.7079], ["Al", 0.1914, 0.5005, 0.668], ["O", 0.3602, 0.004, 0.7593], ["O", 0.0859, 0.811, 0.7532], ["O", 0.8617, 0.9986, 0.8512], ["O", 0.7546, 0.3954, 0.6541], ["O", 0.1127, 0.0716, 0.754], ["O", 0.8072, 0.7453, 0.8163], ["O", 0.1626, 0.1084, 0.8595], ["O", 0.9437, 0.8789, 0.7124], ["O", 0.9273, 0.6553, 0.6964], ["O", 0.1244, 0.9562, 0.9179], ["In", 0.1806, 0.1882, 0.6846], ["Al", 0.7451, 0.471, 0.9351], ["O", 0.6143, 0.4852, 0.7911], ["Al", 0.4876, 0.3306, 0.6817], ["O", 0.8038, 0.6111, 0.7554], ["Al", 0.3897, 0.8494, 0.7747], ["Al", 0.8661, 0.3407, 0.669], ["O", 0.3518, 0.6834, 0.9619], ["O", 0.3141, 0.4764, 0.7579], ["Al", 0.1483, 0.1078, 0.7915], ["O", 0.7868, 0.1388, 0.9581], ["O", 0.3137, 0.1844, 0.8087], ["O", 0.0088, 0.5383, 0.9563]]}, "structure_after_r2scan": {"lattice_angstrom": [[9.567, 5.524, 0.0], [-9.567, 5.524, 0.0], [0.0, 0.0, 45.617]], "sites_fractional": [["Ga", 0.0054, 0.5027, 0.6145], ["Ga", 0.1691, 0.8391, 0.6172], ["Ga", 0.0019, 0.9989, 0.6156], ["Ga", 0.1697, 0.3319, 0.6142], ["Ga", 0.3366, 0.6666, 0.6128], ["Ga", 0.3369, 0.1697, 0.6156], ["Ga", 0.5113, 0.4977, 0.6183], ["Ga", 0.66, 0.8325, 0.6158], ["Ga", 0.4974, 0.999, 0.615], ["Ga", 0.677, 0.3415, 0.6153], ["Ga", 0.8366, 0.6747, 0.6127], ["Ga", 0.8353, 0.168, 0.6126], ["N", 0.1693, 0.6711, 0.6018], ["N", 0.3333, 0.0026, 0.6011], ["N", 0.1674, 0.1651, 0.6014], ["N", 0.3415, 0.4987, 0.6018], ["N", 0.4992, 0.8347, 0.5997], ["N", 0.5063, 0.3331, 0.6012], ["N", 0.665, 0.6687, 0.6014], ["N", 0.8331, 0.9978, 0.6019], ["N", 0.6664, 0.1684, 0.6016], ["N", 0.8412, 0.5076, 0.6003], ["N", 0.0048, 0.8379, 0.6002], ["N", 0.0037, 0.3354, 0.6], ["Ga", 0.1667, 0.6681, 0.5585], ["Ga", 0.3329, 0.0003, 0.5586], ["Ga", 0.1668, 0.1661, 0.5584], ["Ga", 0.3355, 0.4996, 0.5587], ["Ga", 0.5003, 0.834, 0.5577], ["Ga", 0.5007, 0.3335, 0.5586], ["Ga", 0.6651, 0.6665, 0.5585], ["Ga", 0.8333, 0.9989, 0.5585], ["Ga", 0.6655, 0.1669, 0.5584], ["Ga", 0.8345, 0.501, 0.5578], ["Ga", 0.0015, 0.8344, 0.558], ["Ga", 0.001, 0.3341, 0.5576], ["N", 0.0, 0.5, 0.5441], ["N", 0.1667, 0.8333, 0.5441], ["N", 0.0, 0.0, 0.5441], ["N", 0.1667, 0.3333, 0.5441], ["N", 0.3333, 0.6667, 0.5441], ["N", 0.3333, 0.1667, 0.5441], ["N", 0.5, 0.5, 0.5441], ["N", 0.6667, 0.8333, 0.5441], ["N", 0.5, 0.0, 0.5441], ["N", 0.6667, 0.3333, 0.5441], ["N", 0.8333, 0.6667, 0.5441], ["N", 0.8333, 0.1667, 0.5441], ["Ga", 0.0, 0.5, 0.5012], ["Ga", 0.1667, 0.8333, 0.5012], ["Ga", 0.0, 0.0, 0.5012], ["Ga", 0.1667, 0.3333, 0.5012], ["Ga", 0.3333, 0.6667, 0.5012], ["Ga", 0.3333, 0.1667, 0.5012], ["Ga", 0.5, 0.5, 0.5012], ["Ga", 0.6667, 0.8333, 0.5012], ["Ga", 0.5, 0.0, 0.5012], ["Ga", 0.6667, 0.3333, 0.5012], ["Ga", 0.8333, 0.6667, 0.5012], ["Ga", 0.8333, 0.1667, 0.5012], ["N", 0.1667, 0.6667, 0.4872], ["N", 0.3333, 1.0, 0.4872], ["N", 0.1667, 0.1667, 0.4872], ["N", 0.3333, 0.5, 0.4872], ["N", 0.5, 0.8333, 0.4872], ["N", 0.5, 0.3333, 0.4872], ["N", 0.6667, 0.6667, 0.4872], ["N", 0.8333, 1.0, 0.4872], ["N", 0.6667, 0.1667, 0.4872], ["N", 0.8333, 0.5, 0.4872], ["N", 0.0, 0.8333, 0.4872], ["N", 1.0, 0.3333, 0.4872], ["Ga", 0.1667, 0.6667, 0.4443], ["Ga", 0.3333, 1.0, 0.4443], ["Ga", 0.1667, 0.1667, 0.4443], ["Ga", 0.3333, 0.5, 0.4443], ["Ga", 0.5, 0.8333, 0.4443], ["Ga", 0.5, 0.3333, 0.4443], ["Ga", 0.6667, 0.6667, 0.4443], ["Ga", 0.8333, 1.0, 0.4443], ["Ga", 0.6667, 0.1667, 0.4443], ["Ga", 0.8333, 0.5, 0.4443], ["Ga", 0.0, 0.8333, 0.4443], ["Ga", 1.0, 0.3333, 0.4443], ["N", 0.0, 0.5, 0.4302], ["N", 0.1667, 0.8333, 0.4302], ["N", 0.0, 0.0, 0.4302], ["N", 0.1667, 0.3333, 0.4302], ["N", 0.3333, 0.6667, 0.4302], ["N", 0.3333, 0.1667, 0.4302], ["N", 0.5, 0.5, 0.4302], ["N", 0.6667, 0.8333, 0.4302], ["N", 0.5, 0.0, 0.4302], ["N", 0.6667, 0.3333, 0.4302], ["N", 0.8333, 0.6667, 0.4302], ["N", 0.8333, 0.1667, 0.4302], ["Ga", 0.0, 0.5, 0.3873], ["Ga", 0.1667, 0.8333, 0.3873], ["Ga", 0.0, 0.0, 0.3873], ["Ga", 0.1667, 0.3333, 0.3873], ["Ga", 0.3333, 0.6667, 0.3873], ["Ga", 0.3333, 0.1667, 0.3873], ["Ga", 0.5, 0.5, 0.3873], ["Ga", 0.6667, 0.8333, 0.3873], ["Ga", 0.5, 0.0, 0.3873], ["Ga", 0.6667, 0.3333, 0.3873], ["Ga", 0.8333, 0.6667, 0.3873], ["Ga", 0.8333, 0.1667, 0.3873], ["N", 0.1667, 0.6667, 0.3733], ["N", 0.3333, 1.0, 0.3733], ["N", 0.1667, 0.1667, 0.3733], ["N", 0.3333, 0.5, 0.3733], ["N", 0.5, 0.8333, 0.3733], ["N", 0.5, 0.3333, 0.3733], ["N", 0.6667, 0.6667, 0.3733], ["N", 0.8333, 1.0, 0.3733], ["N", 0.6667, 0.1667, 0.3733], ["N", 0.8333, 0.5, 0.3733], ["N", 0.0, 0.8333, 0.3733], ["N", 1.0, 0.3333, 0.3733], ["H", 0.3333, 1.0, 0.3509], ["H", 0.1667, 0.1667, 0.3509], ["H", 0.3333, 0.5, 0.3509], ["H", 0.5, 0.8333, 0.3509], ["H", 0.6667, 0.6667, 0.3509], ["H", 0.6667, 0.1667, 0.3509], ["H", 0.8333, 0.5, 0.3509], ["H", 0.0, 0.8333, 0.3509], ["H", 1.0, 0.3333, 0.3509], ["Ga", 0.0012, 0.5, 0.9971], ["Ga", 0.1701, 0.8332, 0.0024], ["Ga", 1.0, 0.0059, 0.9997], ["Ga", 0.1649, 0.3338, 0.998], ["Ga", 0.3331, 0.6651, 0.0023], ["Ga", 0.3311, 0.1662, 0.0013], ["Ga", 0.4906, 0.4971, 1.0], ["Ga", 0.668, 0.8325, 0.9996], ["Ga", 0.498, 0.9968, 0.0028], ["Ga", 0.6643, 0.3314, 0.0009], ["Ga", 0.8253, 0.6614, 0.9974], ["Ga", 0.828, 0.1646, 0.999], ["N", 0.1645, 0.6638, 0.015], ["N", 0.3325, 0.001, 0.0153], ["N", 0.1664, 0.1686, 0.0144], ["N", 0.3289, 0.4982, 0.0154], ["N", 0.5019, 0.8324, 0.015], ["N", 0.4992, 0.3333, 0.0139], ["N", 0.6626, 0.661, 0.0132], ["N", 0.8344, 0.0035, 0.0146], ["N", 0.6644, 0.1661, 0.0144], ["N", 0.8324, 0.4992, 0.0129], ["N", 0.9962, 0.8319, 0.0113], ["N", 0.995, 0.3318, 0.0123], ["Ga", 0.1659, 0.6651, 0.0572], ["Ga", 0.3333, 0.0006, 0.0577], ["Ga", 0.1664, 0.1677, 0.0568], ["Ga", 0.3325, 0.4993, 0.0573], ["Ga", 0.5008, 0.8328, 0.0573], ["Ga", 0.5002, 0.3339, 0.0568], ["Ga", 0.6663, 0.6657, 0.0562], ["Ga", 0.8337, 0.0011, 0.0568], ["Ga", 0.6674, 0.1671, 0.0572], ["Ga", 0.8342, 0.5005, 0.056], ["Ga", 0.9985, 0.8331, 0.056], ["Ga", 0.9996, 0.3335, 0.0556], ["N", 0.0, 0.5, 0.071], ["N", 0.1667, 0.8333, 0.071], ["N", 0.0, 0.0, 0.071], ["N", 0.1667, 0.3333, 0.071], ["N", 0.3333, 0.6667, 0.071], ["N", 0.3333, 0.1667, 0.071], ["N", 0.5, 0.5, 0.071], ["N", 0.6667, 0.8333, 0.071], ["N", 0.5, 0.0, 0.071], ["N", 0.6667, 0.3333, 0.071], ["N", 0.8333, 0.6667, 0.071], ["N", 0.8333, 0.1667, 0.071], ["Ga", 0.0, 0.5, 0.1139], ["Ga", 0.1667, 0.8333, 0.1139], ["Ga", 0.0, 0.0, 0.1139], ["Ga", 0.1667, 0.3333, 0.1139], ["Ga", 0.3333, 0.6667, 0.1139], ["Ga", 0.3333, 0.1667, 0.1139], ["Ga", 0.5, 0.5, 0.1139], ["Ga", 0.6667, 0.8333, 0.1139], ["Ga", 0.5, 0.0, 0.1139], ["Ga", 0.6667, 0.3333, 0.1139], ["Ga", 0.8333, 0.6667, 0.1139], ["Ga", 0.8333, 0.1667, 0.1139], ["N", 0.1667, 0.6667, 0.1279], ["N", 0.3333, 1.0, 0.1279], ["N", 0.1667, 0.1667, 0.1279], ["N", 0.3333, 0.5, 0.1279], ["N", 0.5, 0.8333, 0.1279], ["N", 0.5, 0.3333, 0.1279], ["N", 0.6667, 0.6667, 0.1279], ["N", 0.8333, 1.0, 0.1279], ["N", 0.6667, 0.1667, 0.1279], ["N", 0.8333, 0.5, 0.1279], ["N", 0.0, 0.8333, 0.1279], ["N", 1.0, 0.3333, 0.1279], ["Ga", 0.1667, 0.6667, 0.1708], ["Ga", 0.3333, 1.0, 0.1708], ["Ga", 0.1667, 0.1667, 0.1708], ["Ga", 0.3333, 0.5, 0.1708], ["Ga", 0.5, 0.8333, 0.1708], ["Ga", 0.5, 0.3333, 0.1708], ["Ga", 0.6667, 0.6667, 0.1708], ["Ga", 0.8333, 1.0, 0.1708], ["Ga", 0.6667, 0.1667, 0.1708], ["Ga", 0.8333, 0.5, 0.1708], ["Ga", 0.0, 0.8333, 0.1708], ["Ga", 1.0, 0.3333, 0.1708], ["N", 0.0, 0.5, 0.1848], ["N", 0.1667, 0.8333, 0.1848], ["N", 0.0, 0.0, 0.1848], ["N", 0.1667, 0.3333, 0.1848], ["N", 0.3333, 0.6667, 0.1848], ["N", 0.3333, 0.1667, 0.1848], ["N", 0.5, 0.5, 0.1848], ["N", 0.6667, 0.8333, 0.1848], ["N", 0.5, 0.0, 0.1848], ["N", 0.6667, 0.3333, 0.1848], ["N", 0.8333, 0.6667, 0.1848], ["N", 0.8333, 0.1667, 0.1848], ["Ga", 0.0, 0.5, 0.2277], ["Ga", 0.1667, 0.8333, 0.2277], ["Ga", 0.0, 0.0, 0.2277], ["Ga", 0.1667, 0.3333, 0.2277], ["Ga", 0.3333, 0.6667, 0.2277], ["Ga", 0.3333, 0.1667, 0.2277], ["Ga", 0.5, 0.5, 0.2277], ["Ga", 0.6667, 0.8333, 0.2277], ["Ga", 0.5, 0.0, 0.2277], ["Ga", 0.6667, 0.3333, 0.2277], ["Ga", 0.8333, 0.6667, 0.2277], ["Ga", 0.8333, 0.1667, 0.2277], ["N", 0.1667, 0.6667, 0.2418], ["N", 0.3333, 1.0, 0.2418], ["N", 0.1667, 0.1667, 0.2418], ["N", 0.3333, 0.5, 0.2418], ["N", 0.5, 0.8333, 0.2418], ["N", 0.5, 0.3333, 0.2418], ["N", 0.6667, 0.6667, 0.2418], ["N", 0.8333, 1.0, 0.2418], ["N", 0.6667, 0.1667, 0.2418], ["N", 0.8333, 0.5, 0.2418], ["N", 0.0, 0.8333, 0.2418], ["N", 1.0, 0.3333, 0.2418], ["H", 0.3333, 1.0, 0.2641], ["H", 0.1667, 0.1667, 0.2641], ["H", 0.3333, 0.5, 0.2641], ["H", 0.5, 0.8333, 0.2641], ["H", 0.6667, 0.6667, 0.2641], ["H", 0.6667, 0.1667, 0.2641], ["H", 0.8333, 0.5, 0.2641], ["H", 0.0, 0.8333, 0.2641], ["H", 1.0, 0.3333, 0.2641], ["O", 0.5659, 0.1243, 0.9092], ["Al", 0.3768, 0.4998, 0.7228], ["O", 0.478, 0.9219, 0.8513], ["O", 0.9996, 0.1621, 0.7066], ["O", 0.6974, 0.0299, 0.7986], ["O", 0.3242, 0.1711, 0.9607], ["Al", 0.6983, 0.0324, 0.7592], ["Al", 0.3563, 0.7789, 0.833], ["Al", 0.2919, 0.69, 0.7185], ["O", 0.0276, 0.4747, 0.6556], ["Al", 0.2781, 0.5655, 0.7815], ["Al", 0.0231, 0.5148, 0.9091], ["Al", 0.1017, 0.7834, 0.7923], ["O", 0.8402, 0.6993, 0.6526], ["O", 0.6767, 0.1752, 0.856], ["Al", 0.8111, 0.875, 0.8815], ["Al", 0.431, 0.3298, 0.9396], ["Al", 0.3122, 0.2268, 0.8756], ["O", 0.1017, 0.9297, 0.8071], ["Al", 0.9282, 0.7159, 0.7306], ["Al", 0.2361, 0.0146, 0.8374], ["Al", 0.46, 0.8105, 0.6732], ["Al", 0.6143, 0.7786, 0.7352], ["O", 0.8374, 0.1791, 0.6531], ["O", 0.21, 0.5111, 0.7058], ["In", 0.8223, 0.0082, 0.6756], ["Al", 0.5126, 0.0627, 0.8737], ["O", 0.1793, 0.3394, 0.6547], ["O", 0.6495, 0.3084, 0.9588], ["O", 0.8478, 0.3301, 0.8153], ["O", 0.7157, 0.8455, 0.9622], ["O", 0.0146, 0.1198, 0.8071], ["O", 0.1392, 0.4962, 0.8081], ["O", 0.9148, 0.7903, 0.8749], ["In", 0.8143, 0.9265, 0.8059], ["O", 0.1573, 0.8674, 0.6569], ["O", 0.5617, 0.594, 0.7357], ["Al", 0.3299, 0.6611, 0.8947], ["O", 0.226, 0.0223, 0.7037], ["Al", 0.0267, 0.1376, 0.8459], ["O", 0.3678, 0.8189, 0.9095], ["O", 0.2589, 0.6846, 0.7556], ["O", 0.5841, 0.4426, 0.9165], ["O", 0.6411, 0.1483, 0.7471], ["Al", 0.1675, 0.0985, 0.9371], ["Al", 0.201, 0.975, 0.7406], ["O", 0.8337, 0.4218, 0.9102], ["Al", 0.086, 0.8371, 0.8882], ["Al", 0.5299, 0.5329, 0.8898], ["O", 0.7348, 0.9327, 0.7148], ["In", 0.507, 0.329, 0.8246], ["O", 0.4878, 0.9893, 0.9622], ["Al", 0.991, 0.8223, 0.6753], ["O", 0.4358, 0.3981, 0.8629], ["O", 0.8346, 0.9838, 0.9091], ["Al", 0.0242, 0.6958, 0.947], ["O", 0.1849, 0.5278, 0.9147], ["O", 0.5594, 0.1853, 0.8036], ["O", 0.3351, 0.8391, 0.698], ["O", 0.0482, 0.6874, 0.9099], ["O", 0.4233, 0.5791, 0.9093], ["Al", 0.7825, 0.6669, 0.8519], ["Al", 0.504, 0.1538, 0.7675], ["O", 0.7809, 0.8651, 0.7615], ["O", 0.1039, 0.3076, 0.8567], ["O", 0.4454, 0.4704, 0.9606], ["O", 0.3317, 0.6522, 0.6536], ["O", 0.9606, 0.6087, 0.7984], ["Al", 0.137, 0.4701, 0.8475], ["O", 0.5689, 0.4729, 0.6559], ["O", 0.6614, 0.6922, 0.8737], ["O", 0.5315, 0.2949, 0.7462], ["Al", 0.7563, 0.5391, 0.6741], ["Al", 0.9189, 0.9997, 0.7358], ["O", 0.1916, 0.8645, 0.8582], ["In", 0.8098, 0.3787, 0.8634], ["O", 0.9865, 0.4141, 0.7557], ["Al", 0.9442, 0.2787, 0.7318], ["O", 0.4531, 0.9563, 0.6538], ["Al", 0.8333, 0.0003, 0.9456], ["O", 0.0112, 0.0513, 0.9593], ["Al", 0.6958, 0.1643, 0.8181], ["Al", 0.344, 0.996, 0.6796], ["O", 0.3407, 0.1817, 0.6562], ["Al", 0.3495, 0.8313, 0.9461], ["Al", 0.6423, 0.2612, 0.7178], ["O", 0.7223, 0.4905, 0.8455], ["O", 0.8383, 0.6306, 0.9556], ["Al", 0.9741, 0.4495, 0.7917], ["O", 0.8242, 0.295, 0.7061], ["O", 0.9926, 0.9889, 0.6576], ["O", 0.1894, 0.8213, 0.9619], ["O", 0.2698, 0.8272, 0.8048], ["O", 0.2908, 0.2471, 0.9132], ["O", 0.2928, 0.6304, 0.857], ["O", 0.6552, 0.43, 0.7041], ["Al", 0.3021, 0.5127, 0.9422], ["O", 0.6307, 0.8515, 0.6557], ["O", 0.8796, 0.1277, 0.753], ["Al", 0.6292, 0.1375, 0.9435], ["O", 0.0187, 0.4951, 0.869], ["O", 0.3626, 0.3566, 0.7017], ["O", 0.1747, 0.3588, 0.9592], ["O", 0.5385, 0.8713, 0.7543], ["O", 0.4092, 0.7154, 0.8011], ["O", 0.403, 0.1388, 0.8604], ["Al", 0.614, 0.4782, 0.7495], ["Al", 0.7906, 0.5955, 0.794], ["O", 0.5052, 0.1697, 0.6917], ["O", 0.459, 0.704, 0.7075], ["Al", 0.1904, 0.4938, 0.6681], ["O", 0.3545, 0.9915, 0.759], ["O", 0.0818, 0.7997, 0.7527], ["O", 0.855, 0.9863, 0.8507], ["O", 0.7535, 0.3898, 0.6539], ["O", 0.1068, 0.0593, 0.7535], ["O", 0.7996, 0.7306, 0.816], ["O", 0.1559, 0.0991, 0.8587], ["O", 0.9413, 0.8687, 0.7121], ["O", 0.9248, 0.6457, 0.6958], ["O", 0.1222, 0.954, 0.9166], ["In", 0.1763, 0.179, 0.6848], ["Al", 0.7379, 0.4617, 0.935], ["O", 0.6117, 0.4709, 0.7903], ["Al", 0.4837, 0.3224, 0.6816], ["O", 0.7984, 0.6008, 0.7543], ["Al", 0.385, 0.8368, 0.7746], ["Al", 0.8644, 0.3352, 0.6692], ["O", 0.3452, 0.6769, 0.9618], ["O", 0.3066, 0.4619, 0.7581], ["Al", 0.1423, 0.0955, 0.7912], ["O", 0.7819, 0.13, 0.9579], ["O", 0.3077, 0.1721, 0.8082], ["O", 0.0083, 0.5331, 0.9573]]}, "definitions": "The barrier for holes is the channel's valence edge less the insulator's, and that for electrons is the insulator's conduction edge less the channel's. By our own rule, the glass's valence edge passes over one filled level for every 20 anions, which in oxides usually puts it 0.2 to 0.7 eV under the highest, and with nitrogen can put it further. Its conduction edge passes over up to as many empty levels that are spread over fewer than ten atoms.", "run_times": ["r²SCAN and HSE06 on the channel's crystal (4 atoms): 11 s on 16 vCPUs (Intel Xeon).", "melt, quench and vibrations of the glass with PET-MAD, 6 runs (125 atoms): 2,133 to 3,824 s each on 4 vCPUs (AMD EPYC, Intel Xeon).", "r²SCAN relaxation of the glass in the DFT code, 6 runs (125 atoms): 81 to 755 s each on 16 vCPUs (AMD EPYC, Intel Xeon).", "levels of the glass in the DFT code, once with HSE06 and twice with dielectric-dependent PBE0, 6 runs (125 atoms): 150 to 313 s each on 16 vCPUs (AMD EPYC, Intel Xeon).", "melt and quench of the insulator on the channel with PET-MAD, 10 runs (302 atoms): 1,565 to 1,977 s each on 16 vCPUs (AMD EPYC).", "r²SCAN relaxation of the stack in the DFT code, 10 runs (392 atoms): 258 to 489 s each on 16 vCPUs (AMD EPYC, Intel Xeon)."]}